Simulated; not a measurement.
{"title": "A matched pair for the selective deposition of Mo: Mo(CO)₆, with EtSH as the inhibitor, on TiN(100) and on SiO₂", "precursor": "Mo(CO)₆ [hexacarbonylmolybdenum]", "inhibitor": "EtSH [ethanethiol]", "co-reactant": "H₂ [hydrogen]", "series": ["Selective deposition: each precursor, after EtSH [ethanethiol], on two surfaces. The first is bare TiN(100), and the second is amorphous SiO₂ with 4.1 OH per nm²", "Selective deposition: Mo(CO)₆ [hexacarbonylmolybdenum], after each inhibitor, on two surfaces. The first is bare TiN(100), and the second is amorphous SiO₂ with 4.1 OH per nm²"], "method": "Plane-wave PAW DFT, on periodic slabs. Learned potentials quenched any glass and proposed the poses and paths, and r²SCAN+rVV10 refined the lowest, so it gives the structures, bond lengths and charges. The other functionals' energies are single points on those structures, with hybrids only where the slab has a gap. A lower pose or path may exist, and only a few sorts of first reaction were searched. On a layer those were up to three sorts at what is left of the surface, and one attack on the inhibitor.", "known_errors": "Such calculations failed our test of whether they predict a measured selectivity. A kinetic rule, which we fixed beforehand, turned their energies into a call of growth on one surface, on the other, or with no selectivity. It was right for 22 of 50 published cases (44%), where always saying “no selectivity” is right for 25. Of the 25 selective cases it got 6 and had 3 backwards, and it called 9 of the other 25 selective. Where all the functionals agreed it was right for 19 of 38. On 24 further cases it got 11, as does that same guess. This tests the slabs, the energies and that rule together, and says nothing of any one energy's accuracy. The simpler comparisons of rates that are given here weren't tested themselves, and neither they nor the methods' agreement should be read as a forecast of whether or where a film grows. Each surface is one small, ideal patch, which is taken to stay as it is. A rate is that of the most reactive site that was found, however scarce, so a face with few such sites can seem as reactive as one with many. Steps, grain boundaries, dirt, later reactions, the precursor's decomposition in the gas and the growth of nuclei are left out, so a ratio of first steps' rates isn't a film's selectivity. This method's transition states missed our check against measurements: r²SCAN+rVV10 put 18 of 19, mostly of small molecules on silicon and metals, lower against the gas than experiments do, and was off by 0.38 eV on average (76% of their mean size, or 3.7 decades in a rate at 250 °C), and rev-vdW-DF2 by 0.30 eV (59%). A second check judged r²SCAN+rVV10's mean errors by pass marks that we fixed beforehand. Its measurements are mostly of small molecules, and its desorptions mostly of weakly bound ones, near 200 K. The 55 free-energy barriers to desorption from metals were 22% off, mostly too high, which passes, but is no better than guessing one value for all (rev-vdW-DF2 was 30% off, mostly too low, and misses). Without Au and Ag r²SCAN+rVV10's error is 32%, which would miss. The 31 on bare oxides and graphite were 18% off, which passes (rev-vdW-DF2 was 29% off, and misses). The 20 prefactors of desorption were 1.5 decades off, mostly too high, which only just passes, but is no better than guessing one value for all. The 16 free-energy barriers to a first reaction on metals were 26% off, mostly too low, which misses (rev-vdW-DF2 was 26% off, mostly too low, and misses). The 14 free-energy barriers to a layer's decomposition on metals were 51% off, mostly too high, which misses, and is no better than guessing one value for all (rev-vdW-DF2 was 50% off, and misses). The worst was four times too high, in a perfect layer that left its fragments no free site, and 3 more layers gave no value. The 10 chances that a precursor reacts at a collision were 4.2 decades off, too high in 8, which misses, and is no better than guessing one value for all (rev-vdW-DF2 was 4.0 decades off, too high in 8, and misses). About half of those references are our estimates from the dose that saturates a face, whereas the calculation is for its best site. The 12 chances that H₂ or CH₄ reacts at a collision with a metal were 1.6 decades off, too high in 12, which passes (rev-vdW-DF2 was 1.0 decades off, too high in 10, and passes). The 43 full layers' densities were 27% off, which misses. On metals the outcome was right for 42 of 43 molecules that react on heating, and 18 of 27 that leave whole, which misses. Another 5 of its slowest cases hadn't ended. No rate was checked for a precursor of Mo, Ru or Hf, on a native oxide, or for any precursor on a layer. The SiO₂ slab isn't in its lowest form. The values here count from the slab as it was prepared, unless they say otherwise.", "definitions": "Energies are electronic ones, in eV, with no zero-point term. A binding energy, a top and a reaction energy count from the surface and the molecule apart, and are negative where they lie lower. A reaction's top is its highest saddle, or what stands in for one, and its products may lie higher still. Its barrier is that top above the whole molecule's bound state, as it's given. No barrier was searched between that state and the gas or a path's start, so the desorption barrier is taken as the binding's size. A reaction's values are those of the site where its path was followed, and its product may lie lower at another. A table of the fastest reaction's rates takes each method's own fastest at each temperature. But on a layer each reaction's way in from the gas was followed too, and gives the top where it's the harder step. A layer's loss counts from the intact layer, with any co-reactant apart. It's that of one of the better-held molecules, so a weaker one may go sooner, and the last ones later. A method that has no value for it is given r²SCAN+rVV10's in the fates. Those and the uptakes are a freshly dosed layer's, before any co-reactant. A star marks what is bound to the surface, and ·H a molecule or ligand that has taken up a hydrogen.", "rates": {"about": "Rates are by transition-state theory, from each named method's energies on r²SCAN+rVV10's structures, with a value for each temperature. The spread is the range of the methods' logarithms. rev-vdW-DF2 and optB88-vdW are close kin, so their agreement shows little. Gases are ideal, with their translation, rigid rotation, symmetry number and spin. Calculated vibrations are r²SCAN+rVV10's harmonic ones, of the whole molecule and of the surface's light atoms that it engages. A small imaginary one counts as real, and any under 50 cm⁻¹ is raised to that. Estimated vibrations come from a rule of ours, which turns a gas's rigid motions into soft vibrations and is fitted to calculated ones, so their prefactors are only typical ones. On 919 calculated states, most of them outside that fit, it misses the free energy's thermal part by 12% on average (about 13-fold in a rate at 280 °C), and by far more with bulky ligands, so it's shifted to match a like calculated state where there is one. For a bulky precursor that is bonded or reacting on an insulator's layer, that shift instead comes from fits of ours to how tightly its structure is held, made on about 4,000 calculated states. With each face left out in turn, they miss those states' thermal part by 5% on average (about threefold in a rate at 250 °C). They're less sure in the most crowded states, and at a top that is no saddle. On a conductor's layer the same fits are used, and are less sure, since they were made on insulators. They're corrected there by half of their mean miss on the clean face, for that precursor or else for others. Every site is taken to cover 0.2 nm², to match the calculated one, to ignore its neighbours and to trap each molecule that strikes it while it's empty. Desorption follows from that by detailed balance. “At once” marks a constant over kT/h, about 10¹³ s⁻¹, where this theory fails and no spread is given. A reaction's rate is how fast an unreacted site is converted for good, if that were its only reaction. A product can fall back until its by-product leaves, or until a further step uses it up, which is assumed to take a second. Only the time that a site spends unreacted is counted, so a rate can exceed that step's. A layer's group that leaves as a molecule counts as lost only once it's in the gas. An H atom that splits off an arriving molecule on a metal is assumed not to return. The rate includes the wait for a molecule, so it can't exceed the collisions, and methods that all reach that limit may still differ on the barrier. Tunnelling, other conformers and a weakly bound molecule's free gliding are left out, so the spread isn't the whole error. These are single steps on an ideal face, and not rates of growth.", "celsius": [150, 250, 350], "pressures_Pa": {"precursor": 10, "inhibitor": 100, "co-reactant": 100}}, "surfaces": {"TiN(100)": {"is": "bare TiN(100)", "work_function_eV": {"r²SCAN+rVV10": 2.79}}, "SiO₂": {"is": "amorphous SiO₂ with 4.1 OH per nm²", "note": "This is one patch of 1.5 nm² of one glass, whose sites differ from each other and from other patches'. It has strained small rings, and hollows about 5 Å deep.", "slab's_band_edges_from_the_vacuum_eV": {"r²SCAN+rVV10": {"highest_filled": -8.15, "lowest_empty": -1.93}, "HSE06-D3(BJ)": {"highest_filled": -9.09, "lowest_empty": -1.75}}}}, "precursor_on_the_clean_surfaces": {"TiN(100)": {"cell": "1.16 nm², 104 atoms before the gas, 3×3 k-points and 540 eV", "whole_molecule": {"held_by": "2 bonds between its C and the face's Ti and 4 bonds between its O and the face's Ti", "shortest_distances_Å": {"its C to the face's Ti": 2.12, "its O to the face's Ti": 2.11}, "its_most_stretched_bond": "Mo–C, by 9%", "bader_charge_of_the_bound_molecule_e": -1.31, "binding_energy_eV": {"r²SCAN+rVV10": -1.66, "rev-vdW-DF2": -1.1, "optB88-vdW": -1.33, "spread": "0.56 eV (34%)"}, "vibrations": "calculated", "desorption": {"log10_prefactor_per_second_at_250_C": 19.5, "log10_rate_constant_per_second": {"r²SCAN+rVV10": [0.3, 4.0, 6.5], "rev-vdW-DF2": [7.0, 9.4, 11.0], "optB88-vdW": [4.2, 7.2, 9.1], "spread": [6.7, 4.5]}}}, "fastest_reaction_by_r²SCAN+rVV10_at_250_C": {"equation": "Mo(CO)₆ → Mo(CO)₅* + CO* (one of its paths)", "doubts": ["Some of these results are doubtful; see the notes after them."], "sort": "scission of its Mo–CO bond", "lengths_at_its_top_Å": {"Mo–C, parting": 2.5}, "bader_charge_of_the_gas's_atoms_at_its_end_e": -1.59, "barrier_eV": {"r²SCAN+rVV10": 0.57, "rev-vdW-DF2": 0.53, "optB88-vdW": 0.51, "spread": "0.06 eV (11%)"}, "top_eV": {"r²SCAN+rVV10": -1.09, "rev-vdW-DF2": -0.57, "optB88-vdW": -0.82, "spread": "0.52 eV (48%)"}, "reaction_energy_eV": {"r²SCAN+rVV10": -2.49, "rev-vdW-DF2": -1.81, "optB88-vdW": -2.11, "spread": "0.68 eV (27%)"}, "vibrations": "calculated", "log10_prefactor_per_second_at_250_C": 13.7, "notes_on_the_results": {"doubts": ["Its saddle is DFT's version of a proposed path's top, and wasn't joined to the reactants and the product, so a higher one may lie on the way.", "Its reaction energy is that of a lower form of the product, to which no way was calculated."]}}, "log10_rate_of_the_fastest_reaction_per_site_per_second": {"r²SCAN+rVV10": [4.2, 4.2, 3.8], "rev-vdW-DF2": [4.1, 1.4, -1.3], "optB88-vdW": [4.2, 3.9, 1.1], "spread": [0.1, 2.8, 5.1]}, "other_reactions": [{"equation": "Mo(CO)₆ → MoC₆O₆*, with new covalent bonds", "no_result": "DFT followed it, but its top, its product or its rate was unsound, so its values are left out. As calculated it wasn't clearly faster than those that are given, though it might be."}, {"equation": "Mo(CO)₆ → Mo(CO)₅* + CO* (one of its paths)", "doubts": ["Some of these results are doubtful; see the notes after them."], "r²SCAN+rVV10": {"top_eV": -0.45, "reaction_energy_eV": -2.49}, "notes_on_the_results": {"doubts": ["Its saddle is very loose, or another motion's.", "Its reaction energy is that of a lower form of the product, to which no way was calculated."]}}]}, "SiO₂": {"cell": "1.45 nm², 101 atoms before the gas, 1×1 k-points and 540 eV", "whole_molecule": {"held_by": "2 hydrogen bonds between its O and the face's H", "shortest_distances_Å": {"its O to the face's H": 1.9}, "bader_charge_of_the_bound_molecule_e": 0.0, "binding_energy_eV": {"r²SCAN+rVV10": -0.76, "rev-vdW-DF2": -0.64, "optB88-vdW": -0.95, "HSE06-D3(BJ)": -0.89, "ωB97M-V": -0.78, "spread": "0.31 eV (41%)"}, "vibrations": "calculated", "desorption": {"log10_prefactor_per_second_at_250_C": 17.6, "log10_rate_constant_per_second": {"r²SCAN+rVV10": [9.9, 11.4, 12.3], "rev-vdW-DF2": [11.3, 12.5, "at once"], "optB88-vdW": [7.5, 9.5, 10.8], "HSE06-D3(BJ)": [8.3, 10.1, 11.3], "ωB97M-V": [9.6, 11.1, 12.2], "spread": [3.8, 3.0, null]}}}, "fastest_reaction_by_r²SCAN+rVV10_at_250_C": {"equation": "Mo(CO)₆ → Mo(CO)₅* + CO", "sort": "loss of its CO to the gas", "lengths_at_its_top_Å": {"Mo–C, parting": 3.02, "Mo–O, forming": 2.88}, "barrier_eV": {"r²SCAN+rVV10": 1.13, "rev-vdW-DF2": 1.16, "optB88-vdW": 1.09, "HSE06-D3(BJ)": 1.14, "ωB97M-V": 0.99, "spread": "0.17 eV (15%)"}, "top_eV": {"r²SCAN+rVV10": 0.37, "rev-vdW-DF2": 0.52, "optB88-vdW": 0.14, "HSE06-D3(BJ)": 0.25, "ωB97M-V": 0.22, "spread": "0.38 eV (103%)"}, "reaction_energy_with_the_by_product_in_the_gas_eV": {"r²SCAN+rVV10": 0.25, "rev-vdW-DF2": 0.41, "optB88-vdW": 0.06, "HSE06-D3(BJ)": 0.16, "ωB97M-V": 0.05, "spread": "0.36 eV (144%)"}, "desorption_barrier_of_the_by_product_eV": {"r²SCAN+rVV10": 0.11, "rev-vdW-DF2": 0.09, "optB88-vdW": 0.14, "HSE06-D3(BJ)": 0.12, "ωB97M-V": 0.11, "spread": "0.05 eV (45%)"}, "vibrations": "calculated", "log10_prefactor_per_second_at_250_C": 13.3}, "log10_rate_of_the_fastest_reaction_per_site_per_second": {"r²SCAN+rVV10": [-5.7, -4.7, -4.0], "rev-vdW-DF2": [-7.4, -6.1], "optB88-vdW": [-2.9, -2.5, -2.1], "HSE06-D3(BJ)": [-4.2, -3.5, -3.0], "ωB97M-V": [-3.8, -3.2, -2.7]}}}, "inhibitor_on_the_clean_surfaces": {"TiN(100)": {"cell": "1.16 nm², 104 atoms before the gas, 3×3 k-points and 510 eV", "whole_molecule": {"held_by": "1 bond between its S and the face's Ti", "shortest_distances_Å": {"its S to the face's Ti": 2.68}, "bader_charge_of_the_bound_molecule_e": -0.02, "binding_energy_eV": {"r²SCAN+rVV10": -0.85, "rev-vdW-DF2": -0.76, "optB88-vdW": -0.85, "spread": "0.09 eV (11%)"}, "vibrations": "calculated", "desorption": {"log10_prefactor_per_second_at_250_C": 16.4, "log10_rate_constant_per_second": {"r²SCAN+rVV10": [7.5, 9.3, 10.4], "rev-vdW-DF2": [8.7, 10.2, 11.2], "optB88-vdW": [7.6, 9.3, 10.4], "spread": [1.2, 0.9, 0.8]}}}, "fastest_reaction_by_r²SCAN+rVV10_at_250_C": {"equation": "EtSH → SEt* + H*, by S–H scission, with the H going to the face's N", "doubts": ["Some of these results are doubtful; see the notes after them."], "sort": "scission of its S–H bond at the face's N", "lengths_at_its_top_Å": {"S–H, parting": 1.55, "H–N, forming": 1.44}, "bader_charge_of_the_gas's_atoms_at_its_end_e": -0.25, "barrier_eV": {"r²SCAN+rVV10": 0.28, "rev-vdW-DF2": 0.31, "optB88-vdW": 0.35, "spread": "0.07 eV (25%)"}, "vibrations": "calculated and estimated", "log10_prefactor_per_second_at_250_C": 13.0, "notes_on_the_results": {"doubts": ["By r²SCAN+rVV10 at 250 °C its H could return within a second, so its rate holds only if that H is carried off."]}}, "other_reactions": [{"equation": "EtSH → SEt* + H*, by S–H scission, on the face's metal atoms"}, {"equation": "EtSH → SH* + C₂H₅*", "notes_on_the_results": {"doubts": ["A path with a saddle 0.23 eV lower was passed over, for its poorer product or its other stages."]}}]}, "SiO₂": {"cell": "1.45 nm², 101 atoms before the gas, 1×1 k-points and 540 eV", "whole_molecule": {"held_by": "2 hydrogen bonds between its S and the face's H", "shortest_distances_Å": {"its S to the face's H": 2.38}, "bader_charge_of_the_bound_molecule_e": 0.08, "binding_energy_eV": {"r²SCAN+rVV10": -0.8, "rev-vdW-DF2": -0.8, "optB88-vdW": -0.97, "HSE06-D3(BJ)": -0.91, "ωB97M-V": -0.79, "spread": "0.18 eV (22%)"}, "vibrations": "calculated", "desorption": {"log10_prefactor_per_second_at_250_C": 16.1, "log10_rate_constant_per_second": {"r²SCAN+rVV10": [7.9, 9.5, 10.5], "rev-vdW-DF2": [8.0, 9.5, 10.6], "optB88-vdW": [5.9, 7.9, 9.2], "HSE06-D3(BJ)": [6.6, 8.5, 9.7], "ωB97M-V": [8.0, 9.6, 10.6], "spread": [2.1, 1.7, 1.4]}}}, "fastest_reaction_by_r²SCAN+rVV10_at_250_C": {"equation": "OH* + EtSH → SEt* + H₂O", "sort": "condensation of its S–H with the face's O–H group", "lengths_at_its_top_Å": {"S–H, parting": 2.23, "Si–O, parting": 1.98, "H–O, forming": 0.97, "Si–S, forming": 2.25}, "barrier_eV": {"r²SCAN+rVV10": 1.72, "rev-vdW-DF2": 1.71, "optB88-vdW": 1.75, "HSE06-D3(BJ)": 1.76, "ωB97M-V": 1.83, "spread": "0.12 eV (7%)"}, "reaction_energy_with_the_by_product_in_the_gas_eV": {"r²SCAN+rVV10": 0.5, "rev-vdW-DF2": 0.47, "optB88-vdW": 0.36, "HSE06-D3(BJ)": 0.39, "ωB97M-V": 0.46, "spread": "0.14 eV (28%)"}, "desorption_barrier_of_the_by_product_eV": {"r²SCAN+rVV10": 0.2, "rev-vdW-DF2": 0.06, "optB88-vdW": 0.13, "HSE06-D3(BJ)": 0.06, "ωB97M-V": 0.17, "spread": "0.14 eV (70%)"}, "vibrations": "calculated", "log10_prefactor_per_second_at_250_C": 11.4}, "other_reactions": [{"equation": "EtSH → SEt* + H*, by S–H scission, opening one of the face's Si–O bonds", "notes_on_the_results": {"doubts": ["At 250 °C its product mostly falls back.", "A path with a saddle 0.22 eV lower was passed over, for its poorer product or its other stages."]}}]}}, "inhibitor_layers": {"TiN(100)": {"doubts": ["Some of these results are doubtful; see the notes after them."], "bonds_to_the_face": {"S–Ti": {"for_each_molecule": 1.3, "mean_Å": 2.5}}, "share_of_the_face_hidden_from_above": 0.93, "widest_opening_from_above_Å": 1.2, "widest_opening_with_one_missing_Å": 2.4, "energy_of_adding_the_first_eV": {"r²SCAN+rVV10": -1.4, "rev-vdW-DF2": -1.21, "optB88-vdW": -1.32, "spread": "0.19 eV (14%)"}, "loss_by_heat": {"equation": "2 C₂H₅S* → C₄H₁₀S* + S*", "doubts": ["Some of these results are doubtful; see the notes after them."], "top_eV": {"r²SCAN+rVV10": 1.51, "rev-vdW-DF2": 1.45, "optB88-vdW": 1.37, "spread": "0.14 eV (9%)"}, "reaction_energy_eV": {"r²SCAN+rVV10": 0.15, "rev-vdW-DF2": 0.21, "optB88-vdW": 0.15, "spread": "0.06 eV (40%)"}, "vibrations": "calculated and estimated", "log10_rate_of_crossing_its_top_per_molecule_per_second": {"r²SCAN+rVV10": [-4.5, -1.1, 1.2], "rev-vdW-DF2": [-3.7, -0.5, 1.7], "optB88-vdW": [-2.7, 0.3, 2.4], "spread": [1.8, 1.4, 1.2]}, "notes_on_the_results": {"doubts": ["Bonds other than its own changed too, and the energies include that.", "In 2 C₂H₅S* → C₄H₁₀S* + S* nothing was followed to the gas. Its products lie where the path ended, which may be far above their lowest places. So the molecule may decompose nearly as fast as it crosses that top.", "The layer is crowded, in that its weakest molecule gains 0.3 eV less than a lone one in r²SCAN+rVV10. Any one molecule's loss can relieve that, so a fast loss may only thin the layer."]}}, "loss_by_H₂": {"equation": "C₂H₅S* + H₂ → EtSH + H*", "doubts": ["An estimate of a top's vibrations is raised by 0.07 eV at 500 K, which is the median excess of the calculated ones in like losses.", "Some of these results are doubtful; see the notes after them."], "top_eV": {"r²SCAN+rVV10": 0.75, "rev-vdW-DF2": 0.86, "optB88-vdW": 0.84, "spread": "0.11 eV (15%)"}, "reaction_energy_with_the_by_product_in_the_gas_eV": {"r²SCAN+rVV10": 1.62, "rev-vdW-DF2": 1.61, "optB88-vdW": 1.71, "spread": "0.10 eV (6%)"}, "vibrations": "calculated and estimated", "log10_rate_per_molecule_per_second": {"r²SCAN+rVV10": [-10.7, -7.1, -4.6], "rev-vdW-DF2": [-10.5, -7.0, -4.6], "optB88-vdW": [-11.7, -7.9]}, "notes_on_the_results": {"doubts": ["A constrained structure stands in for its transition state, so its rate is rough.", "The layer is crowded, in that its weakest molecule gains 0.3 eV less than a lone one in r²SCAN+rVV10. Any one molecule's loss can relieve that, so a fast loss may only thin the layer."]}}, "notes_on_the_results": {"doubts": ["The program warned of the cell with 10 molecules (density in vacuum)."]}}, "SiO₂": {"no_layer": "No layer was built, since by r²SCAN+rVV10 the whole molecule leaves within a second even at 100 °C, and no reaction that was found would leave a lasting product within an hour at 1 kPa and up to 400 °C."}}, "precursor_on_a_full_layer": {"TiN(100)": {"note": "These take the layer as given, though r²SCAN+rVV10 doesn't show it to stay at 350 °C.", "cell": "1.78 nm², with 232 atoms in the slab and its layer, 2×2 k-points and a cutoff of 540 eV", "not_searched": ["The clean face's reaction Mo(CO)₆ → MoC₆O₆*, with new covalent bonds wasn't searched here."], "whole_molecule": {"held_by": "no bond or hydrogen bond, going by distances", "shortest_distances_Å": {"its O to an inhibitor's H": 2.55}, "height_of_its_Mo_above_the_undisturbed_layer's_highest_heavy_atom_Å": 3.0, "bader_charge_of_the_bound_molecule_e": -0.02, "binding_energy_eV": {"r²SCAN+rVV10": -0.41, "rev-vdW-DF2": -0.31, "optB88-vdW": -0.52, "spread": "0.21 eV (51%)"}, "vibrations": "estimated", "desorption": {"log10_rate_constant_per_second": {"r²SCAN+rVV10": [12.8, "at once", "at once"], "rev-vdW-DF2": ["at once", "at once", "at once"], "optB88-vdW": [11.6, 12.5, "at once"]}}}, "fastest_reaction_by_r²SCAN+rVV10_at_250_C": {"equation": "[C₂H₅S]* + Mo(CO)₆ → [C₂H₅S]Mo(CO)₅* + CO, where the inhibitor's group is in square brackets", "doubts": ["Its by-product was started where a simple model of dispersion holds it well, so it may bind more strongly elsewhere on the surface.", "Some of these results are doubtful; see the notes after them."], "sort": "an attack at a lone pair of the inhibitor's S", "lengths_at_its_top_Å": {"Mo–C, parting": 2.71, "Mo–S, forming": 3.04}, "barrier_eV": {"r²SCAN+rVV10": 1.51, "rev-vdW-DF2": 1.69, "optB88-vdW": 1.55, "spread": "0.18 eV (12%)"}, "top_eV": {"r²SCAN+rVV10": 1.09, "rev-vdW-DF2": 1.38, "optB88-vdW": 1.03, "spread": "0.35 eV (32%)"}, "reaction_energy_with_the_by_product_in_the_gas_eV": {"r²SCAN+rVV10": 0.5, "rev-vdW-DF2": 0.8, "optB88-vdW": 0.49, "spread": "0.31 eV (62%)"}, "desorption_barrier_of_the_by_product_eV": {"r²SCAN+rVV10": 0.13, "rev-vdW-DF2": 0.12, "optB88-vdW": 0.17, "spread": "0.05 eV (38%)"}, "vibrations": "estimated", "log10_prefactor_per_second_at_250_C": 10.5, "notes_on_the_results": {"doubts": ["Its saddle wasn't followed down to the reactants and the products.", "Other bonds changed too, or an inhibitor was pushed up, and the energies include that."]}}, "log10_rate_of_the_fastest_reaction_per_site_per_second": {"r²SCAN+rVV10": [-15.6, -13.0, -11.2], "rev-vdW-DF2": [-19.0, -15.8, -13.5], "optB88-vdW": [-14.8, -12.4, -10.7], "spread": [4.2, 3.4, 2.8]}, "other_reactions": [{"equation": "Mo(CO)₆ → Mo(CO)₅* + CO*", "r²SCAN+rVV10": {"top_eV": 1.79}}]}}, "precursor_on_a_layer_with_one_molecule_missing": {"TiN(100)": {"note": "These take the layer as given, though r²SCAN+rVV10 doesn't show it to stay at 350 °C.", "cell": "1.78 nm², with 224 atoms in the slab and its layer, 2×2 k-points and a cutoff of 540 eV", "not_searched": ["The clean face's reaction Mo(CO)₆ → MoC₆O₆*, with new covalent bonds wasn't searched here.", "The products of scission of its Mo–CO bond didn't keep their bonds as DFT relaxed them."], "whole_molecule": {"held_by": "bonding of its O to the face's Ti", "shortest_distances_Å": {"its O to the face's Ti": 2.3}, "height_of_its_Mo_above_the_undisturbed_layer's_highest_heavy_atom_Å": 0.0, "bader_charge_of_the_bound_molecule_e": -0.19, "binding_energy_eV": {"r²SCAN+rVV10": -0.72, "rev-vdW-DF2": -0.41, "optB88-vdW": -0.76, "spread": "0.35 eV (49%)"}, "vibrations": "estimated", "desorption": {"log10_prefactor_per_second_at_250_C": 18.2, "log10_rate_constant_per_second": {"r²SCAN+rVV10": [10.6, 12.0, 13.0], "rev-vdW-DF2": ["at once", "at once", "at once"], "optB88-vdW": [10.2, 11.7, 12.7]}}}, "fastest_reaction_by_r²SCAN+rVV10_at_250_C": {"equation": "[C₂H₅S]* + Mo(CO)₆ → [C₂H₅S]Mo(CO)₅* + CO, where the inhibitor's group is in square brackets", "doubts": ["Some of these results are doubtful; see the notes after them."], "sort": "an attack at a lone pair of the inhibitor's S", "lengths_at_its_top_Å": {"Mo–C, parting": 2.86, "Mo–S, forming": 3.21}, "barrier_eV": {"r²SCAN+rVV10": 1.05, "rev-vdW-DF2": 0.93, "optB88-vdW": 0.98, "spread": "0.12 eV (11%)"}, "top_eV": {"r²SCAN+rVV10": 0.33, "rev-vdW-DF2": 0.53, "optB88-vdW": 0.22, "spread": "0.31 eV (94%)"}, "reaction_energy_with_the_by_product_in_the_gas_eV": {"r²SCAN+rVV10": -0.45, "rev-vdW-DF2": -0.2, "optB88-vdW": -0.48, "spread": "0.28 eV (62%)"}, "desorption_barrier_of_the_by_product_eV": "The products lie under 0.1 eV higher apart than where the path ended, which may be a strained state.", "vibrations": "estimated", "log10_prefactor_per_second_at_250_C": 12.8, "notes_on_the_results": {"doubts": ["Other bonds changed too, or an inhibitor was pushed up, and the energies include that."]}}, "log10_rate_of_the_fastest_reaction_per_site_per_second": {"r²SCAN+rVV10": [-5.9, -5.1, -4.5], "rev-vdW-DF2": [-8.2, -7.0, -6.1], "optB88-vdW": [-4.6, -4.0, -3.6], "spread": [3.6, 3.0, 2.5]}}}, "comparison": {"about": "These are calculated steps on ideal slabs, and no forecast of whether or where a film grows, even where the methods agree. A rule that we built on such steps called 22 of 50 published cases of selective deposition rightly (44%), where always saying “no selectivity” gets 25. What follows comes from the same states as the rates above. The precursor's uptake is how often an empty site gains it for at least a second. Where the bound molecule stays that long, every collision is assumed to count, less any that a calculated saddle before that state turns back. Otherwise it's the collisions times the chance of its likeliest reaction that leaves its central atom there. It has a range where a product can fall back or carry that atom off, or where the whole molecule, if it ignored its neighbours, would fill most sites but leaves within a second, as the further step that uses that state up takes a second or no time. Where r²SCAN+rVV10 has a by-product leave within that second, its calculated exit is the further step, and gives no range. By our own criterion the inhibitor stays where a lone molecule takes the layer's form within 100 s at 100 Pa, and then can't return to the gas within a second. A form that loses an H to a metal, or an acidic one to a bare metallic nitride's N or a metal's adsorbed O (whose hop to the metal is assumed), stays instead unless it's over 0.2 eV uphill in free energy, with that H adsorbed or gone as H₂ at 0.1 Pa, and always where we lack the H's energy. The layer is then taken to be complete, unless heat removes one of its molecules, or takes one over the top of a scission on a metal (other than a β hydrogen's), within a second, which may only thin it, and the precursor then has no rate. Nor has it where a form that wouldn't last crosses such a top, or loses one of two fragments other than H, sooner than it returns to the gas. Otherwise, where no form stays the surface is taken to be clean, though a few molecules may still break there, and where only another form does, whose layer wasn't calculated, the precursor has no rate. A layer is full by our own cut-off on what a further molecule gains, and a missing molecule's site is as it was before the inhibitor came. Further bonds, cross-links and reactions of a molecule's leftover ligands are left out, and only a few sorts of loss were searched. A form that has given off a by-product is assumed not to return, though on a hydroxylated oxide it might, by taking a neighbouring OH's proton.", "the_inhibitor's_fate": {"TiN(100)": {"r²SCAN+rVV10": ["stays", "stays", "thins or decomposes"], "rev-vdW-DF2": ["stays", "stays", "thins or decomposes"], "optB88-vdW": ["stays", "thins or decomposes", "thins or decomposes"]}, "SiO₂": {"r²SCAN+rVV10": ["reacts too slowly to stay", "reacts too slowly to stay", "reacts too slowly to stay"], "rev-vdW-DF2": ["reacts too slowly to stay", "reacts too slowly to stay", "reacts too slowly to stay"], "optB88-vdW": ["reacts too slowly to stay", "reacts too slowly to stay", "reacts too slowly to stay"], "HSE06-D3(BJ)": ["reacts too slowly to stay", "reacts too slowly to stay", "reacts too slowly to stay"], "ωB97M-V": ["reacts too slowly to stay", "reacts too slowly to stay", "reacts too slowly to stay"]}}, "log10_of_the_precursor's_uptake_on_TiN(100)_over_that_on_SiO₂": {"without the inhibitor": {"r²SCAN+rVV10": [9.9, 8.8, 7.8], "rev-vdW-DF2": [11.5, "7.5 to 9.5", "3.9 to 7.8"], "optB88-vdW": [7.1, 6.4, "3.2 to 6.1"], "spread": [4.4, 3.1, 4.6]}}, "at_250_C": {"the inhibitor": "By r²SCAN+rVV10, on TiN(100) the inhibitor stays, and on SiO₂ it reacts too slowly to stay. On TiN(100) the layer's form lasts only if the H that it loses is carried off. On TiN(100) heat breaks up a better-held molecule of the layer in very roughly 10^1 s (2 C₂H₅S* → C₄H₁₀S* + S*, +0.2 eV), though its fragments may rejoin. What that leaves can differ from the calculated gap. On TiN(100) one more molecule would still lower the free energy, by about 0.7 eV, so a real layer may be denser, and may block better. By optB88-vdW, on TiN(100) it thins or decomposes.", "without the inhibitor": "By r²SCAN+rVV10, on TiN(100) the precursor is taken up by reacting (Mo(CO)₆ → Mo(CO)₅* + CO* (one of its paths)), at about 10^4 s⁻¹. On TiN(100) part of that reaction's way has no calculated top, so the rate may be too high. On SiO₂ the precursor is taken up by reacting (Mo(CO)₆ → Mo(CO)₅* + CO), at about 10^-5 s⁻¹. Its calculated uptake is at least tenfold faster on TiN(100) by all 3 methods."}}, "run_times": {"about": "Measured hours of all the calculations that this pair draws on, most of which other records share. A card is a GPU.", "programs": ["dft", "dft", "PET-MAD-S 1.6.0", "dft-python", "simple-dftd3 1.7"], "r²SCAN+rVV10": {"core_hours": 2295.49}, "rev-vdW-DF2": {"core_hours": 161.72}, "optB88-vdW": {"core_hours": 214.58}, "HSE06-D3(BJ)": {"core_hours": 0.09, "card_hours": 0.07}, "ωB97M-V": {"core_hours": 0.24, "card_hours": 0.14}, "searches, and other runs": {"core_hours": 823.66, "card_hours": 0.23}}}